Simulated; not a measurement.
{"formula": "Tl2CuCoO4", "space_group": "Fddd", "property": "band gap", "method": {"name": "HSE06, without phonons or spin–orbit coupling, but for the values that name the coupling", "program": "dft", "known_error": "In our tests on 44 magnetic insulators of 3d metals, HSE06 missed the measured gap, mostly an edge of absorption, by 0.7 eV on average, and was usually too wide."}, "notes": ["Whether the gap is direct is judged in the zone of the magnetic cell, which is twice as large as the crystal's primitive cell and folds its bands.", "That is with the moments along c, and is only an estimate, since a magnet's band edges may be other states in the two methods.", "The remaining notes are on the crystal's structure and ground state.", "r²SCAN binds monovalent Cu in oxides too weakly against divalent Cu and the metal, by about 0.1 eV for each Cu atom in our test against measurement. So it makes Cu₂O unstable against CuO and Cu, though the real one is stable.", "r²SCAN+U+rVV10 can choose the wrong magnetic order, or give one to a crystal that really has none."], "caution": "The crystal's structure or ground state is in some doubt; see the notes after the results.", "structure": {"origin_choice": 2, "cell": {"a": 5.356, "b": 11.688, "c": 19.652}, "sites": [["Tl", "16g", 0.125, 0.125, 0.2934], ["Cu", "8a", 0.125, 0.125, 0.125], ["Co", "8b", 0.125, 0.125, 0.625], ["O", "32h", 0.1251, 0.2701, 0.8706]], "relaxed_in": "r²SCAN+U+rVV10 (U = 2.3 eV on Co)", "starting_structure": "a calculated one from the Alexandria database"}, "values": {"band_gap_eV": 1.61, "gap_type": "indirect", "least_direct_gap_eV": 1.73, "band_gap_with_spin_orbit_eV": 1.58, "sizes_of_the_largest_moments_within_atomic_spheres_μB": {"Co": 1.69}}, "ground_state": {"method": "r²SCAN+U+rVV10", "program": "dft", "energy_above_hull_meV_per_atom": 203, "band_gap_eV": 0.73, "band_gap_with_spin_orbit_eV": 0.7, "magnetic_order": "antiferromagnetic"}, "notes_on_the_results": {"notes": ["The gap with spin–orbit coupling is HSE06's, less the 0.03 eV that the coupling takes from the gap in r²SCAN+U+rVV10 on this structure.", "The remaining notes are on the crystal's structure and ground state.", "One compound that might be among its lowest competing phases, Cu₅Co₁₉O₃₂ (structure by analogy, space group R3m, with 56 atoms in its primitive cell), went uncalculated, so the energy above the hull may be too low."]}, "run_times": {"this_property": ["HSE06 single point with band energies (32 atoms, 12 k-points, bands at 7 k-points, spin-polarised): 2.8 min on 32 vCPUs (Intel Xeon)."]}}